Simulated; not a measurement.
{"formula": "CaAgP", "space_group": "P-62m", "property": "point defect", "of": {"defect": "Cr on Ca's site"}, "method": {"name": "HSE06 supercell at one k-point, with the atoms held where r²SCAN left them after a search in PBEsol, and corrected for its size", "program": "VASP 6.6.1, with our DFT code for the band gap and the permittivities, our DFT code for the step to the valence-band top, and pydefect 0.10.1 for the correction", "known_error": "Twelve levels of V to Ni in five semiconductors, none an oxide or halide, lay 0.2 eV too near the valence band on average and up to 0.75; those tests had no host whose gap r²SCAN closes. Any check of this hybrid's levels against measurement, here or in the notes, used r²SCAN's step from the supercell's highest filled level to the valence-band top. None was repeated with the hybrid's own step, which is used here. That step is calculated in our DFT code, and is taken to be the same in VASP."}, "notes": ["Charges from +4 to −2 were calculated, in a supercell of 54 atoms whose images lie 10.9 Å apart. There, at one mean-value k-point, away from Γ, VASP relaxed 42 defect structures with PBEsol, and then, with r²SCAN, the best at each charge that the defect held. A relaxation stops, often at its first step in the second functional, once it is predicted to gain under 4 meV more in the first or 8 meV in the second, and that gain is counted. One that runs out of steps may have up to 50 meV left. The size correction (after Kumagai and Oba) uses a static permittivity of 18 to 25 by axis, from our DFT code's perturbation theory with r²SCAN. That functional gives this crystal next to no gap, so the permittivity is a rough one, from a coarse k-mesh that avoids the points of high symmetry.", "Where Cr has a partly filled d or f shell, its levels are less sure, since its structures and spins come from semilocal functionals, and a hybrid too can misplace such a shell.", "Only the nearest neighbours are listed, so longer bonds may be left out."], "caution": "Some of these results are doubtful; see the notes after them.", "values": {"host_band_gap_eV": 0.15, "stable_charges": [0, -1], "further_charges_may_be_stable": true, "transition_levels": [{"charges": "0/-1", "above_valence_band_eV": null, "below_conduction_band_eV": null}]}, "structure": {"cell": {"a": 7.031, "c": 4.184}, "sites": [["Ca", "3f", 0.4119, 0, 0], ["Ag", "3g", 0.7482, 0, 0.5], ["P", "1a", 0, 0, 0], ["P", "2d", "1/3", "2/3", 0.5]], "relaxed_in": "r²SCAN", "starting_structure": "a measured one from the Crystallography Open Database"}, "ground_state": {"method": "r²SCAN", "program": "our DFT code", "energy_above_hull_meV_per_atom": 0, "magnetic_order": "none"}, "notes_on_the_results": {"notes": ["VASP then ran HSE06 on five of the defect's structures and on the perfect cell, with the atoms held. Those are the states that were stable in r²SCAN or might become so, with any other spin that lay lowest in PBEsol but that neither of the two could hold, and the hybrid hasn't tested any other charge. The valence-band top is the perfect cell's highest level, moved by HSE06's own step from its k-point to the true top, and the gap of 0.2 eV is HSE06's by our DFT code. The step from the perfect cell's highest filled level to the valence-band top is 0.64 eV, by two HSE06 runs in our DFT code on r²SCAN's structures: the perfect supercell at its one k-point, and the crystal's own cell on a k-mesh. Having only one k-point shifts that level, usually downwards through the exact exchange, and counting the step from it cancels that error.", "As the Fermi level rises through the gap, the defect's charge goes from 0 to −1. (0/−1) isn't settled: at a charge of 0, a further hole may well be held like the one before it, but this method can't show by how much. It isn't known whether the defect can turn positive.", "Counting from the valence-band top, the study from r²SCAN's energies, in the same gap, has (0/−1) at 0.12 eV.", "At a charge of −1, with five unpaired electrons and 95% of the atoms' spin on one Cr, it has 3 P at 2.63 to 2.81 Å and 6 Ag at 2.98 to 3.25 Å, where Ca had 5 P at 2.90 to 2.98 Å and 6 Ag at 3.16 to 3.28 Å (of which 2 P are now 3.32 Å away), and lies 0.4 Å off the site.", "In HSE06 some of the charge is in a band at a charge of +4 and −2, so those are left out.", "These further numbers aren't settled. By HSE06's own states, at +4, +1, 0, −1 and −2, (0/−1) lies 0.01 eV inside the valence band.", "The remaining notes are on the crystal's structure and ground state.", "The ground state's bands, in r²SCAN, touch or overlap only slightly, and that functional can close a real gap."]}, "run_times": {"this_property": ["Our DFT code, r²SCAN single point (9 atoms, 96 k-points): 9 s on 4 vCPUs (AMD EPYC).", "Our DFT code, HSE06 single point with band energies, 3 runs (9 atoms, 112 k-points): from 54 s (bands at 1 k-point) to 71 s (bands at 3 k-points) on 16 vCPUs (AMD EPYC), summing to 3.1 min.", "Our DFT code, r²SCAN single point with band energies (9 atoms, 112 k-points, bands at 4 k-points): 10 s on 4 vCPUs (AMD EPYC).", "Our DFT code, r²SCAN DFPT permittivity and Born charges with their ground state (9 atoms, 54 k-points): 4.7 min on 4 vCPUs (AMD EPYC).", "Our DFT code, r²SCAN DFPT Γ-point phonons with their ground state (9 atoms, 54 k-points): 16 min on 4 vCPUs (AMD EPYC).", "pydefect, finite-size charge corrections, 46 runs: 2 to 3 s each on 4 vCPUs, summing to 1.9 min.", "Our DFT code, HSE06 single point of the perfect supercell for the step to the valence-band top (54 atoms, 1 k-point): 15 s on 16 vCPUs (Intel Xeon).", "Our DFT code, HSE06 single point with band edges for the step to the valence-band top (9 atoms, 96 k-points): 13 s on 16 vCPUs (Intel Xeon).", "Its runs, timed or not, include those on the perfect crystal, and the semilocal search for the defect's structures."]}}